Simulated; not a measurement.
{"formula": "La12ZnSi5", "space_group": "Immm", "property": "relaxed structure and formation energy", "method": {"name": "r²SCAN", "program": "dft", "known_error": "On alloys and other crystals with few anions or none in our tests, it missed measured formation enthalpies by 0.05 eV per atom and volumes by 1.5% on average. Its competing phases and elements may have used any of our builds. Put on one zero, their energies agreed within 0.13 meV per atom in nine of ten, but about one magnetic run in fifty ended in another state."}, "notes": ["A learned potential took the relaxation's first steps, and DFT finished it. No distortion of lower symmetry was looked for, except any that an order of spins or orbitals brings, so the crystal may be unstable against one.", "The hull is built from a list of measured and predicted phases of these elements, in the same method. Most of those were relaxed by a learned potential and then loosely by DFT, which in a few left the potential's cell as it was.", "The states at the Fermi level are averaged over about 0.1 eV.", "A label such as La1 counts that element's sites, in the structure's order.", "The formation energy is relative to double hcp La, hcp Zn and diamond Si.", "Our list of phases has no other structure of this formula, so none was compared."], "values": {"formation_energy_eV_per_atom": -0.492, "energy_above_hull_meV_per_atom": 50, "cohesive_energy_eV_per_atom": 4.49, "band_gap_eV": 0.0, "states_at_fermi_level_per_eV_per_atom": 0.92, "unenhanced_sommerfeld_coefficient_mJ_per_K2_per_mol_of_atoms": 2.17, "density_g_per_cm3": 5.73, "volume_Å3_per_atom": 30.14, "magnetic_order": "none", "dimensions_of_bonding": 3, "is_polar": false, "nearest_neighbours_Å": {"Si–Si": 2.37, "La–Si": 3.07, "La–Zn": 3.38}, "neighbours": {"La1": "3 Si (1 at 3.18, 1 at 3.30 and 1 at 3.45 Å), 1 Zn at 3.38 Å and 8 La at 3.63 to 3.83 Å", "La2": "3 Si at 3.07 Å, 1 Zn at 3.41 Å and 9 La at 3.63 to 3.87 Å", "La3": "4 Si (1 at 3.17, 2 at 3.21 and 1 at 3.36 Å), 9 La at 3.61 to 3.87 Å and 1 Zn at 4.12 Å", "Zn": "12 La (4 at 3.38, 4 at 3.41 and 4 at 4.12 Å) [distorted icosahedron]", "Si1": "8 La (4 at 3.17 and 4 at 3.30 Å) [cube]", "Si2 and Si3": "1 Si at 2.37 to 2.50 Å and 8 La at 3.07 to 3.45 Å"}, "lowest_mixture_of_other_formulas": [{"formula": "La5Si3", "space_group": "I4/mcm", "share_of_atoms": 0.741, "formation_energy_eV_per_atom": -0.676, "structure_is_from": "the Materials Project"}, {"formula": "La2Zn", "space_group": "I4/mmm", "share_of_atoms": 0.167, "formation_energy_eV_per_atom": -0.242, "structure_is_by_analogy": true}, {"formula": "La", "share_of_atoms": 0.093}], "energy_above_that_mixture_meV_per_atom": 50}, "structure": {"cell": {"a": 9.976, "b": 10.344, "c": 10.513}, "sites": [["La", "8l", 0, 0.1992, 0.2548], ["La", "8m", 0.2879, 0, 0.1758], ["La", "8n", 0.2383, 0.3256, 0], ["Zn", "2a", 0, 0, 0], ["Si", "2c", 0.5, 0.5, 0], ["Si", "4h", 0, 0.3793, 0.5], ["Si", "4j", 0.5, 0, 0.3872]], "relaxed_in": "r²SCAN", "before_relaxation": {"source": "a calculated one from the Alexandria database", "space_group": "Immm", "cell": {"a": 10.007, "b": 10.274, "c": 10.464}, "sites": [["La", "8l", 0, 0.2001, 0.2562], ["La", "8m", 0.2894, 0, 0.1762], ["La", "8n", 0.2363, 0.3249, 0], ["Zn", "2a", 0, 0, 0], ["Si", "2c", 0.5, 0.5, 0], ["Si", "4h", 0, 0.3776, 0.5], ["Si", "4j", 0.5, 0, 0.3863]]}}, "notes_on_the_results": {"notes": ["No lower state came from starting with parallel or opposed spins. The first, coarse run had moments, which died in the relaxation."]}, "run_times": {"relaxation_and_ground_state": ["The learned potential PET-MAD, first guess at the structure, which DFT may not use (18 atoms): 18 s on 4 vCPUs (AMD EPYC).", "r²SCAN single point, 2 runs (18 atoms): 26 s (72 k-points, light settings) and 57 s (3×3×3 k-mesh, spin-polarised) on 4 vCPUs (AMD EPYC).", "r²SCAN single point, 16 runs (18 atoms): from 18 s to 1.9 min (both of those: 72 k-points, spin-polarised, light settings) on 16 vCPUs (AMD EPYC), summing to 12 min.", "r²SCAN relaxation, 2 runs (18 atoms, 72 k-points, spin-polarised, 6 steps): 95 to 98 s each on 16 vCPUs (AMD EPYC).", "r²SCAN single point with band energies (18 atoms, 96 k-points, bands at 107 k-points): 42 s on 16 vCPUs (AMD EPYC).", "Together these used 4.4 vCPU-hours."]}}